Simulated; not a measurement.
{"formula": "Sr28In11", "space_group": "Imm2", "property": "electric field gradients and quadrupole couplings", "method": {"name": "r²SCAN", "program": "dft", "known_error": "These runs use the DFT code's usual PAW data, as the ground state did."}, "notes": ["The gradients are for atoms at rest. Vzz is the tensor's principal value of largest size. A coupling is the size of eQVzz/h, for the isotope's tabulated quadrupole moment Q (Stone, IAEA, INDC(NDS)-0833, 2021). A site's number counts its element's sites in the structure's order.", "Spin–orbit coupling is left out, which can move the gradients at and beside In. In our tests it moved some heavy elements' by next to nothing, and Bi's in Bi₂Se₃ by over half.", "The gradients are those of the magnetic state, whose order, uneven filling of the orbitals or slight distortion can give a site a gradient or an asymmetry that the structure's symmetry forbids. Where it makes a site's atoms differ, the largest is given. An NQR line leaves out the hyperfine field of that order, which would split it."], "caution": "Some of these results are doubtful; see the notes after them.", "values": {"sites": {"Sr1": {"Vzz_1e21_V_per_m2": 1.41, "asymmetry": 0.14, "isotope": "87Sr", "quadrupole_coupling_size_MHz": 10.4, "highest_NQR_line_MHz": 1.73}, "Sr2": {"Vzz_1e21_V_per_m2": -2.38, "asymmetry": 0.26, "isotope": "87Sr", "quadrupole_coupling_size_MHz": 17.5, "highest_NQR_line_MHz": 2.91}, "Sr3": {"Vzz_1e21_V_per_m2": -1.53, "asymmetry": 0.03, "isotope": "87Sr", "quadrupole_coupling_size_MHz": 11.3, "highest_NQR_line_MHz": 1.88}, "Sr4": {"Vzz_1e21_V_per_m2": 5.7, "asymmetry": 0.25, "isotope": "87Sr", "quadrupole_coupling_size_MHz": 42.0, "highest_NQR_line_MHz": 6.97}, "Sr5": {"Vzz_1e21_V_per_m2": 5.7, "asymmetry": 0.17, "isotope": "87Sr", "quadrupole_coupling_size_MHz": 42.0, "highest_NQR_line_MHz": 6.99}, "Sr6": {"Vzz_1e21_V_per_m2": -2.23, "asymmetry": 0.13, "isotope": "87Sr", "quadrupole_coupling_size_MHz": 16.4, "highest_NQR_line_MHz": 2.73}, "Sr7": {"Vzz_1e21_V_per_m2": -1.82, "asymmetry": 0.34, "isotope": "87Sr", "quadrupole_coupling_size_MHz": 13.4, "highest_NQR_line_MHz": 2.22}, "Sr8": {"Vzz_1e21_V_per_m2": -0.9, "asymmetry": 0.23, "isotope": "87Sr", "quadrupole_coupling_size_MHz": 6.63, "highest_NQR_line_MHz": 1.1}, "Sr9": {"Vzz_1e21_V_per_m2": 5.49, "asymmetry": 0.42, "isotope": "87Sr", "quadrupole_coupling_size_MHz": 40.5, "highest_NQR_line_MHz": 6.66}, "Sr10": {"Vzz_1e21_V_per_m2": 5.58, "asymmetry": 0.16, "isotope": "87Sr", "quadrupole_coupling_size_MHz": 41.2, "highest_NQR_line_MHz": 6.85}, "Sr11": {"Vzz_1e21_V_per_m2": -2.43, "asymmetry": 0.16, "isotope": "87Sr", "quadrupole_coupling_size_MHz": 17.9, "highest_NQR_line_MHz": 2.98}, "Sr12": {"Vzz_1e21_V_per_m2": 2.59, "asymmetry": 0.63, "isotope": "87Sr", "quadrupole_coupling_size_MHz": 19.1, "highest_NQR_line_MHz": 3.07}, "Sr13": {"Vzz_1e21_V_per_m2": 2.51, "asymmetry": 0.86, "isotope": "87Sr", "quadrupole_coupling_size_MHz": 18.5, "highest_NQR_line_MHz": 2.9}, "Sr14": {"Vzz_1e21_V_per_m2": 4.56, "asymmetry": 0.58, "isotope": "87Sr", "quadrupole_coupling_size_MHz": 33.6, "highest_NQR_line_MHz": 5.45}, "Sr15": {"Vzz_1e21_V_per_m2": 4.22, "asymmetry": 0.22, "isotope": "87Sr", "quadrupole_coupling_size_MHz": 31.1, "highest_NQR_line_MHz": 5.17}, "In1": {"Vzz_1e21_V_per_m2": -5.71, "asymmetry": 0.04, "Vzz_axis": "along a", "isotope": "115In", "quadrupole_coupling_size_MHz": 107, "highest_NQR_line_MHz": 17.8}, "In2": {"Vzz_1e21_V_per_m2": 4.65, "asymmetry": 0.02, "Vzz_axis": "at 39° to its shortest bond (to Sr)", "isotope": "115In", "quadrupole_coupling_size_MHz": 86.7, "highest_NQR_line_MHz": 14.5}, "In3": {"Vzz_1e21_V_per_m2": -5.87, "asymmetry": 0.12, "Vzz_axis": "along a", "isotope": "115In", "quadrupole_coupling_size_MHz": 110, "highest_NQR_line_MHz": 18.2}, "In4": {"Vzz_1e21_V_per_m2": 4.9, "asymmetry": 0.1, "Vzz_axis": "at 36° to its shortest bond (to Sr)", "isotope": "115In", "quadrupole_coupling_size_MHz": 91.4, "highest_NQR_line_MHz": 15.2}, "In5": {"Vzz_1e21_V_per_m2": -5.77, "asymmetry": 0.4, "Vzz_axis": "along a", "isotope": "115In", "quadrupole_coupling_size_MHz": 108, "highest_NQR_line_MHz": 17.7}, "In6": {"Vzz_1e21_V_per_m2": 4.99, "asymmetry": 0.86, "Vzz_axis": "along b", "isotope": "115In", "quadrupole_coupling_size_MHz": 93.2, "highest_NQR_line_MHz": 14.6}}}, "structure": {"cell": {"a": 5.821, "b": 67.354, "c": 8.227}, "sites": [["Sr", "2a", 0, 0, 0], ["Sr", "2b", 0, 0.5, 0.1852], ["Sr", "4d", 0, 0.0437, 0.6195], ["Sr", "4d", 0, 0.0596, 0.0727], ["Sr", "4d", 0, 0.1175, 0.7717], ["Sr", "4d", 0, 0.1369, 0.2123], ["Sr", "4d", 0, 0.1761, 0.8349], ["Sr", "4d", 0, 0.2243, 0.2207], ["Sr", "4d", 0, 0.2377, 0.7536], ["Sr", "4d", 0, 0.2942, 0.0751], ["Sr", "4d", 0, 0.3178, 0.6507], ["Sr", "4d", 0, 0.3532, 0.0331], ["Sr", "4d", 0, 0.4038, 0.6582], ["Sr", "4d", 0, 0.4169, 0.1335], ["Sr", "4d", 0, 0.4702, 0.7857], ["In", "2a", 0, 0, 0.4089], ["In", "4d", 0, 0.091, 0.4069], ["In", "4d", 0, 0.1799, 0.4267], ["In", "4d", 0, 0.2733, 0.4581], ["In", "4d", 0, 0.3605, 0.4385], ["In", "4d", 0, 0.457, 0.3886]], "relaxed_in": "r²SCAN", "starting_structure": "a measured one from the Crystallography Open Database"}, "ground_state": {"method": "r²SCAN", "program": "dft", "energy_above_hull_meV_per_atom": 0, "magnetic_order": "ferromagnetic", "kind_of_order_is_decided_in_this_method": false}, "notes_on_the_results": {"notes": ["At Sr1, Sr2, Sr3, Sr4, Sr5, Sr6, Sr7, Sr8, Sr9, Sr10, Sr11, Sr12, Sr13, Sr14 and Sr15, a coarser mesh of k-points may change the gradient by up to a quarter, or by 0.04 × 10²¹ V/m² where it is small.", "Where the asymmetry is near 1, Vzz's sign and axis say little.", "The remaining notes are on the crystal's structure and ground state.", "The magnetic order is undecided, since a rougher run with opposed spins, which are slight within the atomic spheres, ended near or below parallel spins and wasn't followed up. DFT often gives a metal weak moments that the real one lacks, so this one's may not be real."]}, "run_times": {"this_property": ["r²SCAN single point with electric field gradients (39 atoms, 81 k-points, spin-polarised): 6.8 min on 16 vCPUs (Intel Xeon).", "r²SCAN single point with electric field gradients on a coarser k-mesh as a check (39 atoms, 49 k-points, spin-polarised): 8.0 min on 16 vCPUs (Intel Xeon).", "Together these used 4.0 vCPU-hours."]}}